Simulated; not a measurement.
{"formula": "TlCuInF6", "space_group": "Imma", "property": "effective masses", "method": {"name": "r²SCAN without spin–orbit coupling or phonons, as the bare bands' conductivity masses, averaged over each edge's carriers at 300 K", "program": "The DFT code and BoltzTraP2 26.3.1"}, "notes": ["A carrier's mass is the harmonic mean over directions.", "The distance to the next band is the least at one k-point, among the states within 0.1 eV of the edge.", "The moments are held in their order, which a real crystal may have lost at 300 K. Another order, even of nearly the same energy, can halve or double a heavy mass.", "Values are capped at 50 mₑ. A heavier mass is only rough, and the interpolation's noise can make it far too light.", "The remaining notes are on the crystal's structure and ground state.", "r²SCAN can choose the wrong magnetic order, or give one to a crystal that really has none."], "caution": "Some of these results are doubtful; see the notes after them.", "structure": {"cell": {"a": 7.146, "b": 7.787, "c": 11.087}, "sites": [["Tl", "4e", 0, 0.25, 0.5368], ["Cu", "4c", 0.25, 0.25, 0.25], ["In", "4a", 0, 0, 0], ["F", "4e", 0, 0.25, 0.2944], ["F", "4e", 0, 0.25, 0.9276], ["F", "16j", 0.2172, 0.0677, 0.114]], "relaxed_in": "r²SCAN", "starting_structure": "a calculated one from the Alexandria database"}, "values": {"electron_mass_mₑ": 3.2, "electron_masses_by_direction_mₑ": {"along c": 2.8, "along a": 3.1, "along b": 4.0}, "electron_density_of_states_mass_mₑ": 2.8, "effective_density_of_conduction_states_at_300_K_per_cm3": 1.1e+20, "distance_to_the_next_conduction_band_of_its_spin_eV": 0.03, "hole_mass_mₑ": 3.9, "hole_masses_by_direction_mₑ": {"along c": 2.0, "along b": 3.7, "along a": "over 50"}, "hole_density_of_states_mass_mₑ": 5.8, "effective_density_of_valence_states_at_300_K_per_cm3": 3.5e+20, "distance_to_the_next_valence_band_of_its_spin_eV": 0.1}, "ground_state": {"method": "r²SCAN", "program": "dft", "energy_above_hull_meV_per_atom": 36, "magnetic_order": "antiferromagnetic"}, "notes_on_the_results": {"notes": ["Holes: 2.00 mₑ along c, 3.69 along b and 1300 along a, with a harmonic mean of 3.89. Their density-of-states mass, with all bands and valleys, is 5.79 mₑ. At the edge's own wavevector, the next band of its spin lies 0.30 eV lower. Among the states within 0.1 eV of the edge, that vertical distance falls to about 0.10 eV.", "The gap of these bands, 0.97 eV, is well under HSE06's, 4.19, but HSE06 can overstate the gaps of such compounds, so either may be the nearer.", "The magnetic cell is twice as large as the crystal's primitive cell. That folds the bands, so the next band can be the same one, brought from another wavevector.", "The remaining notes are on the crystal's structure and ground state.", "Without a U, the gap in r²SCAN of a compound with moments on an open d shell can be several times too narrow."], "on_the_method": {"known_error": "We have no test on magnets or on bands as narrow as its electrons' and holes', whose masses depend strongly on the functional, and whose real carriers often hop as small polarons."}}, "run_times": {"this_property": ["r²SCAN single point with band energies, 7 runs (36 atoms, 72 k-points, spin-polarised): from 20 s (bands at 24 k-points) to 2.4 min (bands at 320 k-points) on 16 vCPUs, summing to 11 min.", "BoltzTraP2, band interpolation and Boltzmann transport (36 atoms, 8 bands, 335 irreducible k-points): 6 s on 4 vCPUs (Intel Xeon).", "Together these used 2.8 vCPU-hours."]}}